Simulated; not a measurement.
{"material": "amorphous Si₀.₇Ge₀.₃O₂ on 4H-SiC", "family": "amorphous insulators on GaN and silicon carbide", "design": {"channel": "4H-SiC", "host": "Si", "guest": "Ge", "share": 0.3, "nitrogen": 0}, "what": "one periodic stack of amorphous Si₀.₇Ge₀.₃O₂ and 4H-SiC(0001), with two interfaces", "formula": "C120Ge11H24O84Si145", "method": "Quenched from the melt with the learned potential PET-MAD, and partly relaxed in r²SCAN with the channel's inner planes held. The barriers use this stack's line-up, HSE06 edges for the channel, and dielectric-dependent PBE0 edges for the vibrating glass. The channel is two mirrored halves, whose backs are capped with hydrogen and face each other across a gap.", "check_against_measurements": {"summary": "Barriers for holes were compared with 18 photoemission values from three groups, mostly of simple oxides on GaN. A change of insulator within one group's values was 0.63 eV off, against 1.03 eV for predicting no change, but among the metal oxides alone it was hardly better than predicting no change. Barriers for electrons failed the same check (1.6 eV off, no better than no change), and oxynitrides, the interface's own dipole and the other properties are unchecked.", "properties": {"barrier for holes": {"bar": "missed, with an error in a change of 0.63 eV, where 0.5 was allowed and predicting no change gives 1.03", "least_change_taken_as_resolved": "0.65 eV"}}, "failed": {"barrier for electrons": "an error in a change of 1.63 eV, against a bar of 0.50 and 1.60 for predicting no change"}}, "known_limit": "Against 12 measured cases on GaN and SiC, ten of this method's conduction edges were within about 0.8 eV, as often high as low. MgO's was about 3 eV too low, and that of an oxide of Al and Ti 1.5 eV too high. So a change in the barrier for electrons between insulators was no better than predicting none.", "caveats": ["By our own rule, a cell is partly crystallised if its cations' strongest Bragg peak is over half a perfect crystal's. Glassy ones have 0.15 to 0.4 of it, and some lie between.", "The hybrid's gaps of these glasses can miss those of real films by about 2 eV either way. Silica's is 9.9 eV against a measured 8.9 (Afanas'ev and Stesmans, 2000), and MgO's barriers on GaN are 2.3 eV for holes and 0.1 for electrons, against a measured 1.2 and 2.8 (Supardan and colleagues, 2019)."], "against_photoemission": "This very pair wasn't compared. In the check's SiO₂ on 4H-SiC, the insulator's conduction edge over the channel's valence edge is 0.13 eV above one group's measured value, and the barrier for holes is 0.88 eV above one group's measured value. This design may miss by another amount.", "quench_ps": 13.8, "partly_crystallised": false, "strongest_bragg_peak_of_the_cations": 0.243, "barriers_ev": {"electrons": 2.614, "holes": 2.405}, "r2scan_gap_at_one_k_point_ev": 0.033, "largest_force_left_ev_angstrom": 0.114, "structure_from_learned_potential": {"lattice_angstrom": [[9.228, 5.328, 0.0], [-9.228, 5.328, 0.0], [0.0, 0.0, 46.258]], "sites_fractional": [["Si", 0.0025, 0.4996, 0.5924], ["Si", 0.1709, 0.8401, 0.594], ["Si", 0.0039, 0.005, 0.5917], ["Si", 0.1689, 0.3368, 0.5909], ["Si", 0.3383, 0.674, 0.5895], ["Si", 0.3359, 0.1664, 0.5947], ["Si", 0.493, 0.5049, 0.5958], ["Si", 0.679, 0.842, 0.5954], ["Si", 0.5057, 0.005, 0.5909], ["Si", 0.6698, 0.3344, 0.5925], ["Si", 0.8371, 0.6654, 0.5927], ["Si", 0.8343, 0.1697, 0.5907], ["C", 0.1673, 0.6716, 0.5792], ["C", 0.3363, 0.0027, 0.579], ["C", 0.1721, 0.1698, 0.5792], ["C", 0.3346, 0.5037, 0.5772], ["C", 0.5097, 0.8393, 0.5792], ["C", 0.5008, 0.3383, 0.5818], ["C", 0.6671, 0.6681, 0.5817], ["C", 0.8373, 0.0037, 0.5785], ["C", 0.6689, 0.1705, 0.5767], ["C", 0.8356, 0.4997, 0.5786], ["C", 0.0024, 0.8357, 0.5793], ["C", 0.0017, 0.3342, 0.5779], ["Si", 0.1661, 0.6677, 0.5382], ["Si", 0.3334, 0.0005, 0.5382], ["Si", 0.168, 0.1671, 0.5382], ["Si", 0.334, 0.5003, 0.5375], ["Si", 0.5028, 0.8346, 0.5381], ["Si", 0.4997, 0.3345, 0.5393], ["Si", 0.666, 0.6667, 0.5393], ["Si", 0.8334, 0.0, 0.5379], ["Si", 0.6669, 0.1674, 0.5372], ["Si", 0.8335, 0.4996, 0.538], ["Si", 0.0005, 0.8335, 0.5384], ["Si", 0.0001, 0.3335, 0.5376], ["C", 0.1667, 0.5, 0.5245], ["C", 0.3333, 0.8333, 0.5245], ["C", 0.1667, 1.0, 0.5245], ["C", 0.3333, 0.3333, 0.5245], ["C", 0.5, 0.6667, 0.5245], ["C", 0.5, 0.1667, 0.5245], ["C", 0.6667, 0.5, 0.5245], ["C", 0.8333, 0.8333, 0.5245], ["C", 0.6667, 1.0, 0.5245], ["C", 0.8333, 0.3333, 0.5245], ["C", 0.0, 0.6667, 0.5245], ["C", 0.0, 0.1667, 0.5245], ["Si", 0.1667, 0.5, 0.4836], ["Si", 0.3333, 0.8333, 0.4836], ["Si", 0.1667, 1.0, 0.4836], ["Si", 0.3333, 0.3333, 0.4836], ["Si", 0.5, 0.6667, 0.4836], ["Si", 0.5, 0.1667, 0.4836], ["Si", 0.6667, 0.5, 0.4836], ["Si", 0.8333, 0.8333, 0.4836], ["Si", 0.6667, 1.0, 0.4836], ["Si", 0.8333, 0.3333, 0.4836], ["Si", 0.0, 0.6667, 0.4836], ["Si", 0.0, 0.1667, 0.4836], ["C", 0.1667, 0.6667, 0.4699], ["C", 0.3333, 0.0, 0.4699], ["C", 0.1667, 0.1667, 0.4699], ["C", 0.3333, 0.5, 0.4699], ["C", 0.5, 0.8333, 0.4699], ["C", 0.5, 0.3333, 0.4699], ["C", 0.6667, 0.6667, 0.4699], ["C", 0.8333, 0.0, 0.4699], ["C", 0.6667, 0.1667, 0.4699], ["C", 0.8333, 0.5, 0.4699], ["C", 0.0, 0.8333, 0.4699], ["C", 0.0, 0.3333, 0.4699], ["Si", 0.1667, 0.6667, 0.4291], ["Si", 0.3333, 0.0, 0.4291], ["Si", 0.1667, 0.1667, 0.4291], ["Si", 0.3333, 0.5, 0.4291], ["Si", 0.5, 0.8333, 0.4291], ["Si", 0.5, 0.3333, 0.4291], ["Si", 0.6667, 0.6667, 0.4291], ["Si", 0.8333, 0.0, 0.4291], ["Si", 0.6667, 0.1667, 0.4291], ["Si", 0.8333, 0.5, 0.4291], ["Si", 0.0, 0.8333, 0.4291], ["Si", 0.0, 0.3333, 0.4291], ["C", 1.0, 0.5, 0.4156], ["C", 0.1667, 0.8333, 0.4156], ["C", 0.0, 0.0, 0.4156], ["C", 0.1667, 0.3333, 0.4156], ["C", 0.3333, 0.6667, 0.4156], ["C", 0.3333, 0.1667, 0.4156], ["C", 0.5, 0.5, 0.4156], ["C", 0.6667, 0.8333, 0.4156], ["C", 0.5, 1.0, 0.4156], ["C", 0.6667, 0.3333, 0.4156], ["C", 0.8333, 0.6667, 0.4156], ["C", 0.8333, 0.1667, 0.4156], ["Si", 1.0, 0.5, 0.3747], ["Si", 0.1667, 0.8333, 0.3747], ["Si", 0.0, 0.0, 0.3747], ["Si", 0.1667, 0.3333, 0.3747], ["Si", 0.3333, 0.6667, 0.3747], ["Si", 0.3333, 0.1667, 0.3747], ["Si", 0.5, 0.5, 0.3747], ["Si", 0.6667, 0.8333, 0.3747], ["Si", 0.5, 1.0, 0.3747], ["Si", 0.6667, 0.3333, 0.3747], ["Si", 0.8333, 0.6667, 0.3747], ["Si", 0.8333, 0.1667, 0.3747], ["C", 0.1667, 0.6667, 0.3611], ["C", 0.3333, 0.0, 0.3611], ["C", 0.1667, 0.1667, 0.3611], ["C", 0.3333, 0.5, 0.3611], ["C", 0.5, 0.8333, 0.3611], ["C", 0.5, 0.3333, 0.3611], ["C", 0.6667, 0.6667, 0.3611], ["C", 0.8333, 0.0, 0.3611], ["C", 0.6667, 0.1667, 0.3611], ["C", 0.8333, 0.5, 0.3611], ["C", 0.0, 0.8333, 0.3611], ["C", 0.0, 0.3333, 0.3611], ["H", 0.1667, 0.6667, 0.3379], ["H", 0.3333, 0.0, 0.3379], ["H", 0.1667, 0.1667, 0.3379], ["H", 0.3333, 0.5, 0.3379], ["H", 0.5, 0.8333, 0.3379], ["H", 0.5, 0.3333, 0.3379], ["H", 0.6667, 0.6667, 0.3379], ["H", 0.8333, 0.0, 0.3379], ["H", 0.6667, 0.1667, 0.3379], ["H", 0.8333, 0.5, 0.3379], ["H", 0.0, 0.8333, 0.3379], ["H", 0.0, 0.3333, 0.3379], ["Si", 0.002, 0.5037, 0.0023], ["Si", 0.1691, 0.8381, 1.0], ["Si", 0.99, 0.9939, 0.9984], ["Si", 0.1558, 0.3268, 0.0002], ["Si", 0.3319, 0.6729, 0.9987], ["Si", 0.3344, 0.1762, 0.9982], ["Si", 0.503, 0.5017, 0.9992], ["Si", 0.6624, 0.8341, 0.0015], ["Si", 0.4993, 0.0029, 0.0005], ["Si", 0.6722, 0.3357, 0.9994], ["Si", 0.8401, 0.6652, 0.9988], ["Si", 0.8315, 0.1737, 0.9993], ["C", 0.1684, 0.6715, 0.0145], ["C", 0.3336, 0.0073, 0.0133], ["C", 0.1619, 0.1625, 0.0128], ["C", 0.3308, 0.5006, 0.0112], ["C", 0.4973, 0.8343, 0.0146], ["C", 0.5028, 0.3361, 0.0132], ["C", 0.6702, 0.6679, 0.0128], ["C", 0.8309, 0.0037, 0.0132], ["C", 0.6646, 0.1671, 0.0141], ["C", 0.8339, 0.5013, 0.0149], ["C", 0.0006, 0.8344, 0.0132], ["C", 0.9977, 0.3347, 0.0153], ["Si", 0.1674, 0.6678, 0.0546], ["Si", 0.3334, 0.002, 0.054], ["Si", 0.1656, 0.1651, 0.0538], ["Si", 0.3327, 0.5004, 0.0533], ["Si", 0.4992, 0.8334, 0.0546], ["Si", 0.5006, 0.3335, 0.0539], ["Si", 0.6676, 0.6663, 0.0539], ["Si", 0.8333, 0.0014, 0.054], ["Si", 0.6663, 0.1667, 0.0543], ["Si", 0.833, 0.5003, 0.0547], ["Si", 0.0003, 0.8335, 0.054], ["Si", 0.9993, 0.3331, 0.0549], ["C", 0.1667, 0.5, 0.0679], ["C", 0.3333, 0.8333, 0.0679], ["C", 0.1667, 1.0, 0.0679], ["C", 0.3333, 0.3333, 0.0679], ["C", 0.5, 0.6667, 0.0679], ["C", 0.5, 0.1667, 0.0679], ["C", 0.6667, 0.5, 0.0679], ["C", 0.8333, 0.8333, 0.0679], ["C", 0.6667, 1.0, 0.0679], ["C", 0.8333, 0.3333, 0.0679], ["C", 0.0, 0.6667, 0.0679], ["C", 0.0, 0.1667, 0.0679], ["Si", 0.1667, 0.5, 0.1089], ["Si", 0.3333, 0.8333, 0.1089], ["Si", 0.1667, 1.0, 0.1089], ["Si", 0.3333, 0.3333, 0.1089], ["Si", 0.5, 0.6667, 0.1089], ["Si", 0.5, 0.1667, 0.1089], ["Si", 0.6667, 0.5, 0.1089], ["Si", 0.8333, 0.8333, 0.1089], ["Si", 0.6667, 1.0, 0.1089], ["Si", 0.8333, 0.3333, 0.1089], ["Si", 0.0, 0.6667, 0.1089], ["Si", 0.0, 0.1667, 0.1089], ["C", 0.1667, 0.6667, 0.1225], ["C", 0.3333, 0.0, 0.1225], ["C", 0.1667, 0.1667, 0.1225], ["C", 0.3333, 0.5, 0.1225], ["C", 0.5, 0.8333, 0.1225], ["C", 0.5, 0.3333, 0.1225], ["C", 0.6667, 0.6667, 0.1225], ["C", 0.8333, 0.0, 0.1225], ["C", 0.6667, 0.1667, 0.1225], ["C", 0.8333, 0.5, 0.1225], ["C", 0.0, 0.8333, 0.1225], ["C", 0.0, 0.3333, 0.1225], ["Si", 0.1667, 0.6667, 0.1633], ["Si", 0.3333, 0.0, 0.1633], ["Si", 0.1667, 0.1667, 0.1633], ["Si", 0.3333, 0.5, 0.1633], ["Si", 0.5, 0.8333, 0.1633], ["Si", 0.5, 0.3333, 0.1633], ["Si", 0.6667, 0.6667, 0.1633], ["Si", 0.8333, 0.0, 0.1633], ["Si", 0.6667, 0.1667, 0.1633], ["Si", 0.8333, 0.5, 0.1633], ["Si", 0.0, 0.8333, 0.1633], ["Si", 0.0, 0.3333, 0.1633], ["C", 1.0, 0.5, 0.1768], ["C", 0.1667, 0.8333, 0.1768], ["C", 0.0, 0.0, 0.1768], ["C", 0.1667, 0.3333, 0.1768], ["C", 0.3333, 0.6667, 0.1768], ["C", 0.3333, 0.1667, 0.1768], ["C", 0.5, 0.5, 0.1768], ["C", 0.6667, 0.8333, 0.1768], ["C", 0.5, 1.0, 0.1768], ["C", 0.6667, 0.3333, 0.1768], ["C", 0.8333, 0.6667, 0.1768], ["C", 0.8333, 0.1667, 0.1768], ["Si", 1.0, 0.5, 0.2177], ["Si", 0.1667, 0.8333, 0.2177], ["Si", 0.0, 0.0, 0.2177], ["Si", 0.1667, 0.3333, 0.2177], ["Si", 0.3333, 0.6667, 0.2177], ["Si", 0.3333, 0.1667, 0.2177], ["Si", 0.5, 0.5, 0.2177], ["Si", 0.6667, 0.8333, 0.2177], ["Si", 0.5, 1.0, 0.2177], ["Si", 0.6667, 0.3333, 0.2177], ["Si", 0.8333, 0.6667, 0.2177], ["Si", 0.8333, 0.1667, 0.2177], ["C", 0.1667, 0.6667, 0.2314], ["C", 0.3333, 0.0, 0.2314], ["C", 0.1667, 0.1667, 0.2314], ["C", 0.3333, 0.5, 0.2314], ["C", 0.5, 0.8333, 0.2314], ["C", 0.5, 0.3333, 0.2314], ["C", 0.6667, 0.6667, 0.2314], ["C", 0.8333, 0.0, 0.2314], ["C", 0.6667, 0.1667, 0.2314], ["C", 0.8333, 0.5, 0.2314], ["C", 0.0, 0.8333, 0.2314], ["C", 0.0, 0.3333, 0.2314], ["H", 0.1667, 0.6667, 0.2545], ["H", 0.3333, 0.0, 0.2545], ["H", 0.1667, 0.1667, 0.2545], ["H", 0.3333, 0.5, 0.2545], ["H", 0.5, 0.8333, 0.2545], ["H", 0.5, 0.3333, 0.2545], ["H", 0.6667, 0.6667, 0.2545], ["H", 0.8333, 0.0, 0.2545], ["H", 0.6667, 0.1667, 0.2545], ["H", 0.8333, 0.5, 0.2545], ["H", 0.0, 0.8333, 0.2545], ["H", 0.0, 0.3333, 0.2545], ["O", 0.2077, 0.5348, 0.6654], ["Si", 0.87, 0.6546, 0.6617], ["O", 0.7621, 0.2035, 0.8276], ["O", 0.3727, 0.1194, 0.8839], ["O", 0.2669, 0.6894, 0.7849], ["O", 0.0393, 0.8476, 0.8413], ["O", 0.4568, 0.6337, 0.8448], ["O", 0.6753, 0.3114, 0.6275], ["O", 0.1475, 0.317, 0.7031], ["O", 0.3408, 0.8731, 0.9167], ["O", 0.1092, 0.8638, 0.7297], ["O", 0.0641, 0.1572, 0.9133], ["O", 0.0181, 0.0397, 0.7285], ["Si", 0.4068, 0.3596, 0.9423], ["O", 0.793, 0.4606, 0.8165], ["Si", 0.1176, 0.2134, 0.8084], ["O", 0.0741, 0.2103, 0.7743], ["O", 0.712, 0.8616, 0.6308], ["Si", 0.4166, 0.3042, 0.7391], ["O", 0.0018, 0.4844, 0.6269], ["O", 0.5073, 0.4938, 0.9641], ["Si", 0.3375, 0.8518, 0.9504], ["O", 0.017, 0.8824, 0.7829], ["O", 0.5268, 0.0243, 0.6259], ["Si", 0.9725, 0.2344, 0.6958], ["Si", 0.8179, 0.3332, 0.8038], ["Si", 0.6931, 0.5635, 0.7082], ["O", 0.6412, 0.772, 0.8032], ["O", 0.8486, 0.6522, 0.6269], ["O", 0.8686, 0.6688, 0.9644], ["O", 0.3564, 0.5919, 0.7107], ["Si", 0.9266, 0.7951, 0.868], ["Ge", 0.5559, 0.1477, 0.7606], ["O", 0.5575, 0.1179, 0.7238], ["Ge", 0.5266, 0.7384, 0.7162], ["O", 0.7738, 0.7278, 0.7603], ["O", 0.4688, 0.2481, 0.7669], ["Si", 0.1469, 0.017, 0.7154], ["O", 0.5322, 0.4652, 0.8199], ["Ge", 0.8746, 0.9461, 0.653], ["O", 0.3406, 0.2123, 0.9633], ["Si", 0.8193, 0.1046, 0.8426], ["O", 0.8303, 0.1953, 0.9647], ["Ge", 0.8582, 0.638, 0.9256], ["O", 0.8734, 0.1596, 0.8752], ["O", 0.5592, 0.4139, 0.7207], ["O", 0.3335, 0.7049, 0.964], ["Si", 0.9135, 0.0633, 0.8958], ["O", 0.7729, 0.6608, 0.8563], ["Si", 0.242, 0.4446, 0.7268], ["O", 0.6167, 0.3565, 0.8664], ["Si", 0.3969, 0.4609, 0.8374], ["O", 0.452, 0.5101, 0.6309], ["O", 0.9533, 0.9617, 0.9638], ["Si", 0.6718, 0.1651, 0.6395], ["O", 0.192, 0.8456, 0.965], ["O", 0.9924, 0.4087, 0.798], ["O", 0.1821, 0.1071, 0.8149], ["O", 0.5572, 0.7807, 0.7524], ["Ge", 0.7883, 0.8685, 0.943], ["O", 0.9824, 0.623, 0.7701], ["O", 0.0048, 0.3605, 0.9231], ["O", 0.0121, 0.0178, 0.6267], ["Si", 0.5302, 0.0296, 0.6943], ["Si", 0.3009, 0.5172, 0.6393], ["O", 0.8982, 0.1918, 0.7279], ["Ge", 0.0952, 0.5537, 0.7738], ["O", 0.6931, 0.9344, 0.8467], ["O", 0.6468, 0.8265, 0.9667], ["O", 0.8149, 0.1668, 0.6259], ["O", 0.3427, 0.6715, 0.6243], ["O", 0.8352, 0.4691, 0.9191], ["Si", 0.5605, 0.7946, 0.8302], ["O", 0.2531, 0.9104, 0.8091], ["O", 0.7294, 0.2577, 0.7743], ["Si", 0.702, 0.8191, 0.7709], ["O", 0.9805, 0.7419, 0.8968], ["Si", 0.1154, 0.9329, 0.8111], ["O", 0.721, 0.5273, 0.6751], ["O", 0.6983, 0.3429, 0.9651], ["O", 0.4808, 0.9884, 0.9656], ["O", 0.8897, 0.8112, 0.671], ["Si", 0.3555, 0.8548, 0.7966], ["Ge", 0.9501, 0.7499, 0.752], ["O", 0.1479, 0.0185, 0.6796], ["O", 0.3037, 0.1563, 0.7226], ["O", 0.6466, 0.6873, 0.7038], ["Ge", 0.6835, 0.49, 0.8395], ["O", 0.9068, 0.0871, 0.6762], ["Ge", 0.8694, 0.3674, 0.9461], ["O", 0.3338, 0.3928, 0.7469], ["O", 0.3756, 0.3679, 0.8669], ["O", 0.4988, 0.3498, 0.9161], ["O", 0.1155, 0.288, 0.9669], ["O", 0.6605, 0.145, 0.6735], ["Si", 0.041, 0.5027, 0.6614], ["O", 0.1789, 0.3601, 0.6258], ["O", 0.0065, 0.5069, 0.9678], ["O", 0.0049, 0.6288, 0.6703], ["Si", 0.4614, 0.2942, 0.8827], ["O", 0.4655, 0.9721, 0.7736], ["O", 0.5445, 0.886, 0.6968], ["Si", 0.9518, 0.1097, 0.7507], ["O", 0.7828, 0.9884, 0.9191], ["O", 0.8512, 0.6246, 0.7221], ["Ge", 0.2616, 0.0036, 0.6545], ["O", 0.9218, 0.938, 0.8778], ["O", 0.3779, 0.986, 0.6784], ["Ge", 0.3177, 0.9297, 0.8801], ["O", 0.9648, 0.1376, 0.8256], ["O", 0.4518, 0.8544, 0.8234], ["O", 0.2441, 0.376, 0.8192], ["O", 0.13, 0.4758, 0.7443], ["O", 0.8108, 0.9929, 0.7683], ["O", 0.2893, 0.3949, 0.9276], ["O", 0.3346, 0.1535, 0.6302], ["Si", 0.1141, 0.3044, 0.9318], ["O", 0.9447, 0.3543, 0.6794], ["O", 0.18, 0.8562, 0.6295], ["O", 0.7448, 0.7141, 0.9224]]}, "structure_after_r2scan": {"lattice_angstrom": [[9.228, 5.328, 0.0], [-9.228, 5.328, 0.0], [0.0, 0.0, 46.258]], "sites_fractional": [["Si", 0.0014, 0.4969, 0.5925], ["Si", 0.1696, 0.8363, 0.5935], ["Si", 0.0019, 0.0012, 0.5918], ["Si", 0.1673, 0.3338, 0.5907], ["Si", 0.3367, 0.6709, 0.5897], ["Si", 0.3339, 0.1627, 0.5948], ["Si", 0.4922, 0.5018, 0.5957], ["Si", 0.6765, 0.8384, 0.5951], ["Si", 0.5037, 0.0018, 0.5907], ["Si", 0.6683, 0.331, 0.5927], ["Si", 0.8366, 0.6634, 0.5925], ["Si", 0.8328, 0.1668, 0.5907], ["C", 0.1659, 0.668, 0.5791], ["C", 0.3347, 0.9998, 0.5788], ["C", 0.17, 0.1666, 0.5793], ["C", 0.3334, 0.5008, 0.5772], ["C", 0.5071, 0.8359, 0.579], ["C", 0.4993, 0.335, 0.582], ["C", 0.666, 0.6652, 0.5815], ["C", 0.8357, 0.001, 0.5784], ["C", 0.6673, 0.1676, 0.5767], ["C", 0.834, 0.4969, 0.5788], ["C", 0.0011, 0.833, 0.5791], ["C", 0.0, 0.3316, 0.578], ["Si", 0.166, 0.6672, 0.5382], ["Si", 0.3335, 0.0003, 0.5382], ["Si", 0.1678, 0.1667, 0.5384], ["Si", 0.3341, 0.5001, 0.5375], ["Si", 0.5026, 0.8343, 0.5382], ["Si", 0.4997, 0.334, 0.5394], ["Si", 0.6659, 0.6663, 0.5393], ["Si", 0.8335, 0.9999, 0.538], ["Si", 0.667, 0.1673, 0.5372], ["Si", 0.8335, 0.4992, 0.5382], ["Si", 0.0006, 0.8333, 0.5384], ["Si", 1.0, 0.3332, 0.5377], ["C", 0.1667, 0.5, 0.5245], ["C", 0.3333, 0.8333, 0.5245], ["C", 0.1667, 1.0, 0.5245], ["C", 0.3333, 0.3333, 0.5245], ["C", 0.5, 0.6667, 0.5245], ["C", 0.5, 0.1667, 0.5245], ["C", 0.6667, 0.5, 0.5245], ["C", 0.8333, 0.8333, 0.5245], ["C", 0.6667, 1.0, 0.5245], ["C", 0.8333, 0.3333, 0.5245], ["C", 0.0, 0.6667, 0.5245], ["C", 0.0, 0.1667, 0.5245], ["Si", 0.1667, 0.5, 0.4836], ["Si", 0.3333, 0.8333, 0.4836], ["Si", 0.1667, 1.0, 0.4836], ["Si", 0.3333, 0.3333, 0.4836], ["Si", 0.5, 0.6667, 0.4836], ["Si", 0.5, 0.1667, 0.4836], ["Si", 0.6667, 0.5, 0.4836], ["Si", 0.8333, 0.8333, 0.4836], ["Si", 0.6667, 1.0, 0.4836], ["Si", 0.8333, 0.3333, 0.4836], ["Si", 0.0, 0.6667, 0.4836], ["Si", 0.0, 0.1667, 0.4836], ["C", 0.1667, 0.6667, 0.4699], ["C", 0.3333, 0.0, 0.4699], ["C", 0.1667, 0.1667, 0.4699], ["C", 0.3333, 0.5, 0.4699], ["C", 0.5, 0.8333, 0.4699], ["C", 0.5, 0.3333, 0.4699], ["C", 0.6667, 0.6667, 0.4699], ["C", 0.8333, 0.0, 0.4699], ["C", 0.6667, 0.1667, 0.4699], ["C", 0.8333, 0.5, 0.4699], ["C", 0.0, 0.8333, 0.4699], ["C", 0.0, 0.3333, 0.4699], ["Si", 0.1667, 0.6667, 0.4291], ["Si", 0.3333, 0.0, 0.4291], ["Si", 0.1667, 0.1667, 0.4291], ["Si", 0.3333, 0.5, 0.4291], ["Si", 0.5, 0.8333, 0.4291], ["Si", 0.5, 0.3333, 0.4291], ["Si", 0.6667, 0.6667, 0.4291], ["Si", 0.8333, 0.0, 0.4291], ["Si", 0.6667, 0.1667, 0.4291], ["Si", 0.8333, 0.5, 0.4291], ["Si", 0.0, 0.8333, 0.4291], ["Si", 0.0, 0.3333, 0.4291], ["C", 1.0, 0.5, 0.4156], ["C", 0.1667, 0.8333, 0.4156], ["C", 0.0, 0.0, 0.4156], ["C", 0.1667, 0.3333, 0.4156], ["C", 0.3333, 0.6667, 0.4156], ["C", 0.3333, 0.1667, 0.4156], ["C", 0.5, 0.5, 0.4156], ["C", 0.6667, 0.8333, 0.4156], ["C", 0.5, 1.0, 0.4156], ["C", 0.6667, 0.3333, 0.4156], ["C", 0.8333, 0.6667, 0.4156], ["C", 0.8333, 0.1667, 0.4156], ["Si", 1.0, 0.5, 0.3747], ["Si", 0.1667, 0.8333, 0.3747], ["Si", 0.0, 0.0, 0.3747], ["Si", 0.1667, 0.3333, 0.3747], ["Si", 0.3333, 0.6667, 0.3747], ["Si", 0.3333, 0.1667, 0.3747], ["Si", 0.5, 0.5, 0.3747], ["Si", 0.6667, 0.8333, 0.3747], ["Si", 0.5, 1.0, 0.3747], ["Si", 0.6667, 0.3333, 0.3747], ["Si", 0.8333, 0.6667, 0.3747], ["Si", 0.8333, 0.1667, 0.3747], ["C", 0.1667, 0.6667, 0.3611], ["C", 0.3333, 0.0, 0.3611], ["C", 0.1667, 0.1667, 0.3611], ["C", 0.3333, 0.5, 0.3611], ["C", 0.5, 0.8333, 0.3611], ["C", 0.5, 0.3333, 0.3611], ["C", 0.6667, 0.6667, 0.3611], ["C", 0.8333, 0.0, 0.3611], ["C", 0.6667, 0.1667, 0.3611], ["C", 0.8333, 0.5, 0.3611], ["C", 0.0, 0.8333, 0.3611], ["C", 0.0, 0.3333, 0.3611], ["H", 0.1667, 0.6667, 0.3379], ["H", 0.3333, 0.0, 0.3379], ["H", 0.1667, 0.1667, 0.3379], ["H", 0.3333, 0.5, 0.3379], ["H", 0.5, 0.8333, 0.3379], ["H", 0.5, 0.3333, 0.3379], ["H", 0.6667, 0.6667, 0.3379], ["H", 0.8333, 0.0, 0.3379], ["H", 0.6667, 0.1667, 0.3379], ["H", 0.8333, 0.5, 0.3379], ["H", 0.0, 0.8333, 0.3379], ["H", 0.0, 0.3333, 0.3379], ["Si", 0.0018, 0.502, 0.0017], ["Si", 0.1683, 0.8359, 0.9997], ["Si", 0.9895, 0.9921, 0.9981], ["Si", 0.1555, 0.3249, 0.9997], ["Si", 0.3314, 0.6698, 0.9989], ["Si", 0.3337, 0.174, 0.9982], ["Si", 0.5019, 0.4998, 0.9989], ["Si", 0.6616, 0.8319, 0.0011], ["Si", 0.4982, 0.0003, 0.0], ["Si", 0.6717, 0.3343, 0.9992], ["Si", 0.8395, 0.6634, 0.9987], ["Si", 0.8311, 0.1711, 0.9991], ["C", 0.1667, 0.6686, 0.0143], ["C", 0.3321, 0.0049, 0.0131], ["C", 0.1606, 0.1599, 0.0127], ["C", 0.3293, 0.4975, 0.0112], ["C", 0.4963, 0.8317, 0.0144], ["C", 0.5014, 0.3337, 0.0132], ["C", 0.6686, 0.6651, 0.0126], ["C", 0.8292, 0.0008, 0.0132], ["C", 0.6625, 0.1636, 0.014], ["C", 0.8328, 0.4986, 0.0148], ["C", 0.9997, 0.8321, 0.0131], ["C", 0.9965, 0.3321, 0.015], ["Si", 0.1672, 0.6675, 0.0545], ["Si", 0.3336, 0.0019, 0.0539], ["Si", 0.1656, 0.1648, 0.0537], ["Si", 0.3327, 0.5, 0.0533], ["Si", 0.4996, 0.8335, 0.0545], ["Si", 0.5011, 0.3335, 0.0538], ["Si", 0.6677, 0.6662, 0.0538], ["Si", 0.8335, 0.0014, 0.054], ["Si", 0.6663, 0.1664, 0.0543], ["Si", 0.8334, 0.5003, 0.0546], ["Si", 0.0007, 0.8336, 0.0539], ["Si", 0.9995, 0.3332, 0.0547], ["C", 0.1667, 0.5, 0.0679], ["C", 0.3333, 0.8333, 0.0679], ["C", 0.1667, 1.0, 0.0679], ["C", 0.3333, 0.3333, 0.0679], ["C", 0.5, 0.6667, 0.0679], ["C", 0.5, 0.1667, 0.0679], ["C", 0.6667, 0.5, 0.0679], ["C", 0.8333, 0.8333, 0.0679], ["C", 0.6667, 1.0, 0.0679], ["C", 0.8333, 0.3333, 0.0679], ["C", 0.0, 0.6667, 0.0679], ["C", 0.0, 0.1667, 0.0679], ["Si", 0.1667, 0.5, 0.1089], ["Si", 0.3333, 0.8333, 0.1089], ["Si", 0.1667, 1.0, 0.1089], ["Si", 0.3333, 0.3333, 0.1089], ["Si", 0.5, 0.6667, 0.1089], ["Si", 0.5, 0.1667, 0.1089], ["Si", 0.6667, 0.5, 0.1089], ["Si", 0.8333, 0.8333, 0.1089], ["Si", 0.6667, 1.0, 0.1089], ["Si", 0.8333, 0.3333, 0.1089], ["Si", 0.0, 0.6667, 0.1089], ["Si", 0.0, 0.1667, 0.1089], ["C", 0.1667, 0.6667, 0.1225], ["C", 0.3333, 0.0, 0.1225], ["C", 0.1667, 0.1667, 0.1225], ["C", 0.3333, 0.5, 0.1225], ["C", 0.5, 0.8333, 0.1225], ["C", 0.5, 0.3333, 0.1225], ["C", 0.6667, 0.6667, 0.1225], ["C", 0.8333, 0.0, 0.1225], ["C", 0.6667, 0.1667, 0.1225], ["C", 0.8333, 0.5, 0.1225], ["C", 0.0, 0.8333, 0.1225], ["C", 0.0, 0.3333, 0.1225], ["Si", 0.1667, 0.6667, 0.1633], ["Si", 0.3333, 0.0, 0.1633], ["Si", 0.1667, 0.1667, 0.1633], ["Si", 0.3333, 0.5, 0.1633], ["Si", 0.5, 0.8333, 0.1633], ["Si", 0.5, 0.3333, 0.1633], ["Si", 0.6667, 0.6667, 0.1633], ["Si", 0.8333, 0.0, 0.1633], ["Si", 0.6667, 0.1667, 0.1633], ["Si", 0.8333, 0.5, 0.1633], ["Si", 0.0, 0.8333, 0.1633], ["Si", 0.0, 0.3333, 0.1633], ["C", 1.0, 0.5, 0.1768], ["C", 0.1667, 0.8333, 0.1768], ["C", 0.0, 0.0, 0.1768], ["C", 0.1667, 0.3333, 0.1768], ["C", 0.3333, 0.6667, 0.1768], ["C", 0.3333, 0.1667, 0.1768], ["C", 0.5, 0.5, 0.1768], ["C", 0.6667, 0.8333, 0.1768], ["C", 0.5, 1.0, 0.1768], ["C", 0.6667, 0.3333, 0.1768], ["C", 0.8333, 0.6667, 0.1768], ["C", 0.8333, 0.1667, 0.1768], ["Si", 1.0, 0.5, 0.2177], ["Si", 0.1667, 0.8333, 0.2177], ["Si", 0.0, 0.0, 0.2177], ["Si", 0.1667, 0.3333, 0.2177], ["Si", 0.3333, 0.6667, 0.2177], ["Si", 0.3333, 0.1667, 0.2177], ["Si", 0.5, 0.5, 0.2177], ["Si", 0.6667, 0.8333, 0.2177], ["Si", 0.5, 1.0, 0.2177], ["Si", 0.6667, 0.3333, 0.2177], ["Si", 0.8333, 0.6667, 0.2177], ["Si", 0.8333, 0.1667, 0.2177], ["C", 0.1667, 0.6667, 0.2314], ["C", 0.3333, 0.0, 0.2314], ["C", 0.1667, 0.1667, 0.2314], ["C", 0.3333, 0.5, 0.2314], ["C", 0.5, 0.8333, 0.2314], ["C", 0.5, 0.3333, 0.2314], ["C", 0.6667, 0.6667, 0.2314], ["C", 0.8333, 0.0, 0.2314], ["C", 0.6667, 0.1667, 0.2314], ["C", 0.8333, 0.5, 0.2314], ["C", 0.0, 0.8333, 0.2314], ["C", 0.0, 0.3333, 0.2314], ["H", 0.1667, 0.6667, 0.2545], ["H", 0.3333, 0.0, 0.2545], ["H", 0.1667, 0.1667, 0.2545], ["H", 0.3333, 0.5, 0.2545], ["H", 0.5, 0.8333, 0.2545], ["H", 0.5, 0.3333, 0.2545], ["H", 0.6667, 0.6667, 0.2545], ["H", 0.8333, 0.0, 0.2545], ["H", 0.6667, 0.1667, 0.2545], ["H", 0.8333, 0.5, 0.2545], ["H", 0.0, 0.8333, 0.2545], ["H", 0.0, 0.3333, 0.2545], ["O", 0.2039, 0.5269, 0.6654], ["Si", 0.863, 0.6449, 0.6615], ["O", 0.7487, 0.1756, 0.8274], ["O", 0.3634, 0.1011, 0.8874], ["O", 0.2497, 0.6685, 0.7832], ["O", 0.0212, 0.8184, 0.8403], ["O", 0.4479, 0.6073, 0.8441], ["O", 0.6722, 0.3048, 0.6277], ["O", 0.1412, 0.3014, 0.7022], ["O", 0.3373, 0.8552, 0.9163], ["O", 0.0911, 0.8311, 0.7271], ["O", 0.061, 0.1454, 0.9129], ["O", 0.004, 0.012, 0.7276], ["Si", 0.4036, 0.3538, 0.9421], ["O", 0.7834, 0.4368, 0.8174], ["Si", 0.1069, 0.1854, 0.8075], ["O", 0.0676, 0.1849, 0.7733], ["O", 0.7062, 0.8553, 0.6304], ["Si", 0.4046, 0.2783, 0.7375], ["O", 0.0007, 0.48, 0.6271], ["O", 0.5026, 0.4891, 0.9638], ["Si", 0.3347, 0.8433, 0.9504], ["O", 0.0176, 0.8487, 0.7814], ["O", 0.5233, 0.0196, 0.6256], ["Si", 0.9661, 0.2216, 0.6954], ["Si", 0.8062, 0.3085, 0.8044], ["Si", 0.6694, 0.5333, 0.7053], ["O", 0.639, 0.7476, 0.8031], ["O", 0.8512, 0.6524, 0.6267], ["O", 0.8685, 0.6635, 0.9643], ["O", 0.3351, 0.5821, 0.7129], ["Si", 0.9167, 0.7732, 0.8681], ["Ge", 0.546, 0.1272, 0.7606], ["O", 0.5527, 0.0995, 0.7239], ["Ge", 0.5119, 0.7182, 0.7162], ["O", 0.7704, 0.7061, 0.7607], ["O", 0.4643, 0.2331, 0.7657], ["Si", 0.1326, 0.9892, 0.7145], ["O", 0.5233, 0.4378, 0.8202], ["Ge", 0.8672, 0.9343, 0.6527], ["O", 0.3379, 0.2074, 0.9633], ["Si", 0.8097, 0.0789, 0.8418], ["O", 0.8256, 0.1881, 0.9644], ["Ge", 0.8554, 0.6286, 0.9259], ["O", 0.8719, 0.1413, 0.8737], ["O", 0.5395, 0.3778, 0.7162], ["O", 0.3311, 0.6979, 0.9641], ["Si", 0.9118, 0.0481, 0.8951], ["O", 0.7613, 0.6351, 0.858], ["Si", 0.2317, 0.425, 0.727], ["O", 0.6053, 0.3285, 0.8667], ["Si", 0.3868, 0.4336, 0.8372], ["O", 0.4498, 0.5048, 0.6309], ["O", 0.9509, 0.9562, 0.9636], ["Si", 0.6683, 0.1582, 0.6397], ["O", 0.1908, 0.8405, 0.9646], ["O", 0.9808, 0.3846, 0.7989], ["O", 0.1693, 0.0774, 0.8138], ["O", 0.5509, 0.7562, 0.7523], ["Ge", 0.7862, 0.8597, 0.9429], ["O", 0.9588, 0.5805, 0.7661], ["O", 0.9995, 0.3486, 0.9225], ["O", 0.0062, 0.0064, 0.6269], ["Si", 0.5255, 0.014, 0.694], ["Si", 0.2986, 0.5111, 0.6394], ["O", 0.8912, 0.1717, 0.7273], ["Ge", 0.0797, 0.5251, 0.7739], ["O", 0.6836, 0.909, 0.8466], ["O", 0.6452, 0.8217, 0.9664], ["O", 0.8114, 0.1615, 0.6258], ["O", 0.3402, 0.6652, 0.6244], ["O", 0.829, 0.4584, 0.9188], ["Si", 0.5538, 0.768, 0.8298], ["O", 0.2468, 0.8856, 0.8115], ["O", 0.7186, 0.2331, 0.7748], ["Si", 0.6956, 0.7964, 0.7707], ["O", 0.9775, 0.7275, 0.8969], ["Si", 0.1061, 0.904, 0.811], ["O", 0.7106, 0.511, 0.6724], ["O", 0.6954, 0.3356, 0.965], ["O", 0.4773, 0.9823, 0.9651], ["O", 0.8739, 0.7969, 0.6718], ["Si", 0.3444, 0.8308, 0.7962], ["Ge", 0.9389, 0.7189, 0.7505], ["O", 0.1391, 0.9977, 0.6788], ["O", 0.2884, 0.1247, 0.7234], ["O", 0.616, 0.6515, 0.7019], ["Ge", 0.6738, 0.4651, 0.8405], ["O", 0.8998, 0.0761, 0.6754], ["Ge", 0.8669, 0.3592, 0.9456], ["O", 0.3292, 0.3739, 0.7451], ["O", 0.3652, 0.3428, 0.8671], ["O", 0.4968, 0.3432, 0.9162], ["O", 0.1112, 0.281, 0.9666], ["O", 0.6561, 0.1315, 0.6735], ["Si", 0.037, 0.4946, 0.6617], ["O", 0.1774, 0.3549, 0.6257], ["O", 0.0039, 0.5002, 0.9671], ["O", 0.9968, 0.6183, 0.6707], ["Si", 0.4537, 0.275, 0.8838], ["O", 0.4467, 0.9499, 0.7726], ["O", 0.5385, 0.8691, 0.6967], ["Si", 0.9431, 0.0871, 0.7497], ["O", 0.7805, 0.9772, 0.9183], ["O", 0.8245, 0.5981, 0.7208], ["Ge", 0.2598, 0.9937, 0.654], ["O", 0.9184, 0.9204, 0.8776], ["O", 0.3748, 0.9733, 0.6778], ["Ge", 0.3134, 0.9151, 0.8808], ["O", 0.951, 0.108, 0.8236], ["O", 0.4461, 0.8255, 0.821], ["O", 0.2344, 0.3468, 0.8189], ["O", 0.1136, 0.4404, 0.7457], ["O", 0.8029, 0.9695, 0.7674], ["O", 0.2843, 0.3853, 0.927], ["O", 0.3298, 0.1454, 0.6303], ["Si", 0.1093, 0.2931, 0.9313], ["O", 0.9405, 0.3441, 0.6793], ["O", 0.179, 0.8479, 0.629], ["O", 0.7418, 0.7044, 0.9222]]}, "definitions": "The barrier for holes is the channel's valence edge less the insulator's, and that for electrons is the insulator's conduction edge less the channel's. By our own rule, the glass's valence edge passes over one filled level for every 20 anions, which in oxides usually puts it 0.2 to 0.7 eV under the highest, and with nitrogen can put it further. Its conduction edge passes over up to as many empty levels that are spread over fewer than ten atoms.", "run_times": ["r²SCAN and HSE06 on the channel's crystal (8 atoms): 8 s on 16 vCPUs (Intel Xeon).", "melt, quench and vibrations of the glass with PET-MAD, 6 runs (120 atoms): 1,180 to 2,224 s each on 4 vCPUs (AMD EPYC, Intel Xeon).", "r²SCAN relaxation of the glass in the DFT code, 6 runs (120 atoms): 95 to 246 s each on 16 vCPUs (AMD EPYC, Intel Xeon).", "levels of the glass in the DFT code, once with HSE06 and twice with dielectric-dependent PBE0, 6 runs (120 atoms): 286 to 622 s each on 16 vCPUs (AMD EPYC).", "melt and quench of the insulator on the channel with PET-MAD, 10 runs (288 atoms): 823 to 2,573 s each on 16 vCPUs (AMD EPYC, Intel Xeon).", "r²SCAN relaxation of the stack in the DFT code, 10 runs (384 atoms): 162 to 491 s each on 16 vCPUs (AMD EPYC, Intel Xeon)."]}